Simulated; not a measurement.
{"formula": "La2MgAu3Ga4", "space_group": "P-4m2", "property": "Bader charges", "method": {"name": "r²SCAN, with Bader's analysis of the density", "program": "our DFT code", "known_error": "In our tests on over 100 crystals, our DFT code's and VASP's mean charges of an element differed by 0.01 e in the median, and by about 0.3 e at most, in perchlorates, where our DFT code's match a calculation with all the electrons."}, "notes": ["Sites are numbered by element in the order of the structure's list, and are given only where an element's atoms differ by 0.05 e or more.", "A Bader charge is not an oxidation state: in a salt it's usually smaller, and in an alloy it also counts how the atoms share the space.", "Our own script averages the atoms' charges, and gives any maximum of the density on a bond between two like atoms of a non-metal or metalloid to those atoms.", "Electrons between the atoms, as in an electride, count as an atom's unless the density has a maximum there.", "The values leave out spin–orbit coupling."], "structure": {"cell": {"a": 4.378, "c": 11.014}, "sites": [["La", "2g", 0, 0.5, 0.2568], ["Mg", "1a", 0, 0, 0], ["Au", "1b", 0.5, 0.5, 0], ["Au", "2g", 0, 0.5, 0.6278], ["Ga", "1c", 0.5, 0.5, 0.5], ["Ga", "1d", 0, 0, 0.5], ["Ga", "2g", 0, 0.5, 0.8579]], "relaxed_in": "r²SCAN", "starting_structure": "a calculated one from the Alexandria database"}, "values": {"mean_charges_e": {"La": 1.59, "Mg": 1.49, "Au": -1.37, "Ga": -0.14}, "charges_of_unlike_sites_e": {"Au1": -1.42, "Au2": -1.35, "Ga1": 0.33, "Ga2": 0.34, "Ga3": -0.61}, "mean_basin_volumes_Å3": {"La": 22.9, "Mg": 6.8, "Au": 27.2, "Ga": 19.2}}, "ground_state": {"method": "r²SCAN", "program": "our DFT code", "energy_above_hull_meV_per_atom": 35, "magnetic_order": "none"}, "run_times": {"this_property": ["Our DFT code, r²SCAN single point with Bader charges (10 atoms, 384 k-points): 49 s on 4 vCPUs (AMD EPYC)."]}}